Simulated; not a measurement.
{"formula": "Na2ZrPoO6", "space_group": "R-3", "property": "refractive index and optical absorption", "method": {"name": "r²SCAN by independent particles, moved to HSE06's gap, without excitons, local fields, phonons or spin–orbit coupling", "program": "dft", "known_error": "In our tests on 54 crystals with direct gaps over 1.2 eV, it missed the refractive index measured below the gap by 3% on average, while Abbe numbers were about a quarter too high, and absorption near the edge was often only half the measured."}, "notes": ["If p, d or f levels of Po form a band edge, spin–orbit coupling mixes them, which can brighten a weak or forbidden transition, though not one that parity forbids.", "The onsets share the error of HSE06's gap. In our tests on 150 semiconductors to which it gave 1 to 4 eV, HSE06 missed the measured gap by 0.3 eV on average, and was up to about 1 eV too narrow in ionic ones.", "Coordinates of k are in the reciprocal axes of the conventional cell.", "The remaining notes are on the crystal's structure and ground state.", "Nearly all the compounds of Po from which the hull is built are copies of like elements' compounds, so a missing competing phase is likelier than usual."], "caution": "The crystal's structure or ground state is in some doubt; see the notes after the results.", "values": {"refractive_index_at_long_wavelengths": 2.07, "electronic_permittivity": 4.28, "refractive_index_at_589_nm": 2.17, "refractive_index_at_589_nm_by_polarisation": {"across c": 2.17, "along c": 2.19}, "birefringence_at_long_wavelengths": 0.007, "birefringence_at_589_nm": 0.018, "abbe_number": 11, "onset_of_direct_absorption_at_1_per_μm_eV": 2.95, "onset_above_band_gap_eV": 0.3, "onset_of_direct_absorption_at_10_per_μm_eV": 3.41, "direct_absorption_at_589_nm_per_μm": 0, "efficiency_of_an_ideal_solar_cell_0.5_μm_thick_by_direct_absorption_percent": 4.7}, "structure": {"cell": {"a": 5.64, "c": 13.966}, "sites": [["Na", "6c", 0, 0, 0.2539], ["Zr", "3a", 0, 0, 0], ["Po", "3b", 0, 0, 0.5], ["O", "18f", 0.0067, 0.4181, 0.25]], "relaxed_in": "r²SCAN", "starting_structure": "a guess, made by putting other elements into another crystal's structure, with its cell estimated from like compounds, by learned potentials and a fit to DFT's volumes"}, "ground_state": {"method": "r²SCAN", "program": "dft", "energy_above_hull_meV_per_atom": 28, "magnetic_order": "none"}, "notes_on_the_results": {"notes": ["Every transition is moved up by 0.98 eV, which makes the least direct gap 2.89 eV, as in HSE06. The band gap in HSE06 is 2.65 eV, and without phonons nothing is absorbed between the two.", "The transition across r²SCAN's least direct gap, at the zone-boundary point k = (0, 0.5, 1), is forbidden or nearly so: its Kane energy 2|p|²/m is under 0.01 eV. No transition at that point up to 3.0 eV higher has a mean Kane energy of 1 eV.", "The polarisations' onsets lie close together: their spread, from where one reaches 1 per μm to where all do, is 0.01 eV.", "Up to 10 eV, the mean ε₂, smoothed by 0.1 eV, has peaks of 3.8 at 4.3 eV, 2.3 at 5.1 eV and 6.4 at 7.6 eV.", "Sunlight (AM1.5G) offers 4.5 mA/cm² above the band gap of 2.65 eV, of which a film 500 nm thick on a mirror, with no reflection at its front, absorbs 2.2 by direct transitions. With only the radiative loss of a perfect absorber with that gap, a film's efficiency would be 4.7%.", "The remaining notes are on the crystal's structure and ground state.", "Spin–orbit coupling narrows the gap in r²SCAN little, if at all. In our tests on such compounds of Pb, Bi or Po, that gap was typically 20 to 30% narrower than HSE06's, which may itself be too wide."]}, "run_times": {"this_property": ["HSE06 single point (10 atoms, 4×4×4 k-mesh): 13 s on 16 vCPUs (Intel Xeon).", "r²SCAN single point with independent-particle optics, 2 runs (10 atoms, 5×5×5 k-mesh): 16 s (1 k-point for the optics, 20 empty bands) and 12 min (34 empty bands, k·p interpolation between the k-points) on 4 vCPUs (Intel Xeon).", "Together these used 53 vCPU-minutes."]}}